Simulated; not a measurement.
{"formula": "Ti4SnO10", "space_group": "P-1", "property": "large polarons", "method": {"name": "r²SCAN, by Fröhlich's model and Feynman's solution of it, from the band masses, the Born charges and the vibrations at Γ", "program": "dft", "known_error": "In our tests on six simple semiconductors and halides, the electrons' coupling lay within 20% of the value that follows from measurements in five (listed by Devreese, arXiv:cond-mat/0004497) and was half of it in CuCl (whose measured phonon we took from memory), and holes, edges of d or f bands and compounds of Pb, Bi or Po weren't tested."}, "notes": ["The values leave out spin–orbit coupling.", "The remaining notes are on the crystal's structure and ground state.", "The gap in r²SCAN is typically 20 to 30% too narrow, by our tests."], "values": {"electron_frohlich_coupling": null, "electron_polaron_binding_meV": null, "electron_polaron_mass_m_e": null, "hole_frohlich_coupling": null, "hole_polaron_binding_meV": null, "hole_polaron_mass_m_e": null, "mean_longitudinal_polar_phonon_meV": null}, "structure": {"cell": {"a": 4.641, "b": 5.525, "c": 12.885, "alpha": 101.91, "beta": 90.05, "gamma": 90.03}, "sites": [["Ti", "1a", 0, 0, 0], ["Ti", "1e", 0.5, 0.5, 0], ["Ti", "2i", 0.0006, 0.5774, 0.4009], ["Ti", "2i", 0.4835, 0.9136, 0.5986], ["Ti", "2i", 0.4972, 0.2968, 0.1996], ["Sn", "2i", 0.0023, 0.7988, 0.2011], ["O", "2i", 0.1949, 0.3458, 0.4625], ["O", "2i", 0.1959, 0.1449, 0.6542], ["O", "2i", 0.2004, 0.5324, 0.265], ["O", "2i", 0.1998, 0.7443, 0.0555], ["O", "2i", 0.1988, 0.9362, 0.8642], ["O", "2i", 0.3018, 0.2481, 0.0624], ["O", "2i", 0.2985, 0.6488, 0.6614], ["O", "2i", 0.3084, 0.8442, 0.4604], ["O", "2i", 0.3179, 0.0449, 0.2625], ["O", "2i", 0.3171, 0.4443, 0.8607]], "relaxed_in": "r²SCAN", "starting_structure": "a calculated one from the Materials Project"}, "ground_state": {"method": "r²SCAN", "program": "dft", "energy_above_hull_meV_per_atom": 30, "magnetic_order": "none"}, "notes_on_the_results": {"notes": ["A vibration at Γ is imaginary, at 97i cm⁻¹, so the crystal would distort. That vibration's kinetic energy is 87% Ti. The model can't be solved with that vibration. ε∞, which doesn't depend on the vibrations, is 6.11."]}, "run_times": {"this_property": ["r²SCAN DFPT Γ-point phonons, permittivity and Born charges with their ground state (30 atoms, 48 k-points, further k-points of its own for the field's response): 4.0 min on 16 vCPUs (AMD EPYC).", "r²SCAN single point with band energies (30 atoms, 32 k-points, bands at 189 k-points): 49 s on 16 vCPUs (Intel Xeon).", "r²SCAN single point with band energies, 3 runs (30 atoms, 32 k-points, bands at 22 k-points): 30 to 36 s each on 4 vCPUs (Intel Xeon 6975P-C), summing to 96 s.", "Together these used 83 vCPU-minutes."]}}